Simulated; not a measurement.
{"formula": "ZrP", "space_group": "P6_3/mmc", "property": "plasma frequency and Fermi velocity", "method": {"name": "r²SCAN", "program": "The DFT code and BoltzTraP2 26.3.1", "known_error": "In our tests on 28 metals, its plasma frequencies missed the measured ones by 13% in the median and were mostly too high, most of all in the magnets Fe and FeSn, at 1.7 and 2.6 times the measured."}, "notes": ["BoltzTraP2 interpolated the bands from 325 irreducible k-points. The sums over the Fermi surface are at 300 K, without spin–orbit coupling. The plasma frequency is Drude's, unscreened. All electrons are taken to have one mean free path λ, which isn't calculated. Correlations that make electrons heavier are left out."], "caution": "The crystal's structure or ground state is in some doubt; see the notes after the results.", "structure": {"cell": {"a": 3.71, "c": 12.558}, "sites": [["Zr", "4f", "1/3", "2/3", 0.616], ["P", "2a", 0, 0, 0], ["P", "2c", "1/3", "2/3", 0.25]], "relaxed_in": "r²SCAN", "starting_structure": "a calculated one from the Materials Project"}, "values": {"plasma_frequency_eV": 3.2, "rms_fermi_velocity_1e5_m_per_s": 4.84, "resistivity_times_mean_free_path_1e-16_ohm_m2": 25.5, "lowest_plasma_frequency_eV": 2.52, "highest_plasma_frequency_eV": 3.5, "resistivity_times_mean_free_path_along_best_axis_1e-16_ohm_m2": 22.3, "resistivity_times_mean_free_path_along_worst_axis_1e-16_ohm_m2": 35.6}, "ground_state": {"method": "r²SCAN", "program": "dft", "energy_above_hull_meV_per_atom": 0, "magnetic_order": "none"}, "notes_on_the_results": {"notes": ["The plasma frequency is 3.50 eV in the ab plane and 2.52 along c, with a root mean square of 3.20.", "The resistivity times λ is 22.3 × 10⁻¹⁶ Ω m² in the ab plane and 35.6 along c, with a harmonic mean of 25.5.", "The remaining notes are on the crystal's structure and ground state.", "Learned potentials relaxed some other structures of this formula and put them higher, and DFT didn't calculate them, so one may still be lower."]}, "run_times": {"this_property": ["r²SCAN single point with band energies, 2 runs (8 atoms, 484 k-points): 6 s (bands at 63 k-points) and 8 s (bands at 144 k-points) on 4 vCPUs (AMD EPYC).", "r²SCAN single point with band energies, 3 runs (8 atoms, 484 k-points): from 10 s (bands at 325 k-points) to 13 s (bands at 320 k-points) on 16 vCPUs, summing to 33 s.", "BoltzTraP2, band interpolation and Boltzmann transport, 3 runs (8 atoms, 7 bands): from 5 s (63 irreducible k-points) to 6 s (144 irreducible k-points) on 4 vCPUs (Intel Xeon), summing to 16 s.", "Together these used 11 vCPU-minutes."]}}